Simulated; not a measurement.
{"formula": "Ce2ThPu3P6", "space_group": "C2/m", "property": "band gap", "method": {"name": "HSE06, without phonons or spin–orbit coupling", "program": "dft", "known_error": "In our tests HSE06 gave no result for about one crystal in 500."}, "notes": ["The remaining notes are on the crystal's structure and ground state.", "r²SCAN leaves the 4f electron of trivalent Ce at the Fermi level, which can make an insulator a metal. A partly filled 4f shell has several states in r²SCAN, and a calculation can end in one that is up to 0.1 eV per atom above the lowest.", "A partly filled 5f shell has several states in r²SCAN, and a calculation can end in one that is up to 0.1 eV per atom above the lowest, with another gap and another ranking of the magnetic orders. In our tests, r²SCAN's volumes for metals with moments on plutonium ran from 6% too small to 10% too large.", "The ground state's moments on plutonium are the spins alone, without the orbital moments that spin–orbit coupling brings. The real moments on plutonium, and their order, may be quite different, and in many such metals they vanish.", "Spin–orbit coupling, which is left out, splits the 5f bands of plutonium, and may change the band gap markedly.", "In our tests on intermetallic compounds and pnictides of trivalent Ce, HSE06 closed so narrow a gap in about half, and widened it in most others. So the gap in r²SCAN can be too wide as well as too narrow, and the crystal may be a metal.", "r²SCAN can choose the wrong magnetic order, or give one to a crystal that really has none."], "structure": {"cell": {"a": 7.108, "b": 12.312, "c": 7.133, "beta": 109.4}, "sites": [["Ce", "4g", 0, 0.3335, 0], ["Th", "2a", 0, 0, 0], ["Pu", "2d", 0, 0.5, 0.5], ["Pu", "4h", 0, 0.167, 0.5], ["P", "4i", 0.2467, 0, 0.7443], ["P", "8j", 0.2489, 0.334, 0.7447]], "relaxed_in": "r²SCAN", "starting_structure": "a calculated one from the Alexandria database"}, "values": {"band_gap_eV": null}, "ground_state": {"method": "r²SCAN", "program": "dft", "energy_above_hull_meV_per_atom": 0, "band_gap_eV": 0.08, "magnetic_order": "antiferromagnetic"}, "notes_on_the_results": {"notes": ["HSE06 gave no result. The run of HSE06 didn't finish."]}, "run_times": {"this_property": ["HSE06 single point with band energies, unfinished, 2 runs (24 atoms, 12 k-points, bands at 8 k-points, spin-polarised): 5.0 h each on 16 vCPUs (Intel Xeon).", "PBEsol+U single point, with its SCF unconverged, 2 runs (24 atoms, 4 k-points, spin-polarised): 4.0 to 6.8 min each on 4 vCPUs (AMD EPYC).", "PBEsol+U single point, 3 runs (24 atoms, 4 k-points, spin-polarised): 19 s to 12 min each on 4 vCPUs (AMD EPYC), summing to 13 min.", "PBEsol+U search for the lowest filling of the orbitals (24 atoms, 4 k-points, spin-polarised, light settings): 8.3 min on 4 vCPUs (AMD EPYC).", "HSE06 single point with band energies, with its SCF unconverged, 5 runs (24 atoms, 12 k-points, bands at 8 k-points, spin-polarised): 3.2 to 11 min each on 16 vCPUs, summing to 29 min.", "Together these used 170 vCPU-hours."]}}